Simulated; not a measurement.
{"film": "amorphous Ga–Sn oxide (Ga:Sn = 1:1)", "defect": "one added H", "series": "Added H atoms in amorphous Ga–Sn oxide (Ga:Sn = 1:1), from site to site", "method": "Plane-wave PAW DFT in our DFT code, at the one k-point (¼, ¼, ¼) and at the film's own fixed lattice. r²SCAN found the structures, with the middle of a smooth cutoff at 330 eV in the searches and then at 540 eV. HSE06, DD-PBE0 and HISS are single points at those structures, at 510 eV. DD-PBE0 has 1/ε∞ = 0.279 of exact exchange, by the film's calculated ε∞, and HISS is a double range-separated hybrid. An even number of electrons was relaxed without spin, and then tested for a lower magnetic state in r²SCAN, but in the hybrids only at saddles with a narrow gap. \"HSE06, relaxed\" is no single point, but has each structure converged again in HSE06. At each charge DFT relaxed starting structures about the site, and for a full shell that stayed there a learned potential proposed more. The lowest form at the site was taken, which needn't be the lowest in the cell. Where hops were searched, it then settled, step by step, into any lower minimum that it reaches with its electrons kept, either over less than 0.2 eV or, if that minimum is no hop away, by a way no higher than its lowest hop. Values are for the settled form unless they say otherwise. H was searched throughout one sphere, of radius 3.5 Å about an O, so its forms lie at different places. At +1 it's a hydroxyl. At −1 it was searched as H⁻ on metal, and separately as a hydroxyl beside two electrons that metals trap within 4.2 Å of the H, and a level takes the lower of those in each method unless it says otherwise. That second search mostly began by drawing two metals together as the O between them made way, or by making room for a lone pair on any Sn, Sb or Ge. It had no learned potential, hops or settling, so how fast its form arises is unknown, and charge 0 wasn't started from it. A formation energy has the Fermi level at the conduction edge, counts O from ½O₂ and H from ½H₂ at rest, and has Kumagai and Oba's correction for a charge's images. A level (q/q′) is the Fermi level at which those charges tie. Levels are counted from the same method's conduction edge in the perfect cell, with its atoms at rest, so a negative one is in the gap and a positive one in the band. That edge is at Γ, from a 2×2×2 mesh. Electrons that spread over more than a quarter of the atoms are the band's, and give no value. Atoms' shares and charges, lengths and harmonic wavenumbers are r²SCAN's. A free energy adds the ideal gas and three modes for each atom that comes or goes, and no other change in the film's vibrations or edges. To see whether the glass itself had relaxed, each full shell's form was undone, with any missing O put back in the best of up to 25 holes. A form one hop away wasn't, and may include such a gain. It's the end of one of the lowest few hops, and others may end lower. A metal counts as bonded to O and to H within 2.35 and 2.2 Å for Ga and 2.6 and 2.35 Å for Sn. A bond to O is broken or made if it passes that by 0.15 Å on both sides. Coordinates are in Å from the O, the vacant site, the H or the middle of two H.", "film's_making": "The film is modelled by 6 cubic and periodic cells of 154 atoms, with no surface and no hydrogen of their own. They're fully oxidised (Ga at +3, Sn at +4), so no cation dopes them, and they have no carriers. A learned potential cooled each from a melt, at 30 K/ps from 1,900 to 700 K, at no pressure. Its cations began mixed at random, and cells so small can't show whether they would separate. r²SCAN relaxed the cells to zero pressure, though a cube keeps a shear stress, mostly of 1 to 2 GPa, and aged them: it put a vacancy (neutral, and +2) or a proton at each O, or a hydride beside each metal atom, relaxed, undid that and relaxed again, and kept forms that were over 0.04 eV lower with no O–O or metal–metal bond. A wider search can still find lower ones. A sputtered or ALD film isn't made so, and its structure may differ.", "known_errors": "A random sample of defects was repeated, across some tens of amorphous oxides of In or Sn with various other cations. At the same structures, 34 r²SCAN levels differed in VASP by 0.03 eV, and 70 formation energies by 0.05 (root mean squares; 2 and 4% of the gap). From each method's conduction edge, 136 levels lay on average 0.53 eV higher in r²SCAN than in the RPA with G₀W₀'s edge, and 0.38 higher in HSE06 (20 and 14% of G₀W₀'s gap). DD-PBE0's and HISS's differed from the RPA's by 2 and 4% of it (root mean squares), though their gaps are 19 and 23% wider. None of those was a one-electron level, or that of a hydroxyl's own search. At 16 sites in ten oxides with other cations than In, Ga and Zn, about 50% more starts were added to r²SCAN's search for a hydroxyl at −1. Fourteen kept their energy within 0.05 eV. One came out 0.09 eV higher, and one 0.74 lower, which lowers its level by about a third of r²SCAN's gap. The following tests are of the same methods in amorphous In–Ga–Zn oxides. At 34 sites r²SCAN's search was repeated with twice the effort and another seed. Of their 60 forms, 49 kept their energy within 0.05 eV. Seven came out lower, by up to 0.4 eV (about 30% of r²SCAN's gap), and four higher, by up to 0.75. Forms in five compositions were relaxed again in cells eight times as large, in r²SCAN at the lower cutoff and with no new search. Some bare vacancies then gave their electrons to the band, and fell by 0.4 to 1.5 eV (30% of r²SCAN's gap or more), so the small cell can hold forms that a film wouldn't. They were all three neutral ones whose filled level lay within 0.3 eV of the conduction edge, three of 13 from there to 0.7, and seven of nine at +1 within 0.6, but none of 13 deeper forms. With electrons kept at the defect, 39 levels moved by 0.05 eV (root mean square; 4% of that gap), and 81 formation energies by 0.06, but 20 others, in which more than five atoms move over 0.5 Å, by 0.18 (15%). Those tests were made before the hydroxyl was searched at −1. With about twice the starts its energy stayed within 0.05 eV at 17 of 24 sites, fell at six, by up to 0.3 eV (about 25% of r²SCAN's gap), and rose at one, by 0.4. A site then also starts from the whole cell's other minima, which lowered about one in eight, by a median of 0.3 eV and up to 1.2. Others may be missed by as much. In cells eight times as large, 20 forms with two electrons trapped beside one H were relaxed again too. Five of the nine whose filled level lay over r²SCAN's conduction edge or within 0.3 eV of it gave them to the band, but none of 11 deeper ones. With their electrons kept, their levels moved by 0.05 eV (root mean square; 3% of r²SCAN's gap). With the hydroxyl, 13 r²SCAN levels differed in VASP by 0.02 eV (2% of the gap), and 11 lay on average 0.57 eV over the RPA's, HSE06's 0.36 over, DD-PBE0's 0.04 under and HISS's 0.06 over (19, 12, 1 and 2% of G₀W₀'s gap). The correction for images puts its whole charge at the H, which by a model of two point charges lowers its level by about 0.02 eV.", "lab_check": "Nothing that this method gives for defects in this film has been checked against measurements. Against six measured amorphous oxides with Sn or Mg, HSE06's gaps were on average 31% too narrow, and HISS's and DD-PBE0's 12 and 15% off (root mean squares). What follows is of the same method in oxides of In, Ga and Zn alone. We found no measured thermodynamic level or formation energy of this defect in an amorphous film, so those and their trends with composition are unchecked. r²SCAN and HSE06 make H a shallow donor in crystalline ZnO, In₂O₃ and β-Ga₂O₃, as H or muonium is observed to be, while DD-PBE0 and HISS put its (+1/−1) level 0.3 eV under β-Ga₂O₃'s conduction edge. In dense amorphous InGaZnO₄ each method makes the lowest H⁺ stabler than the lowest H⁻ up to the conduction edge, in all eight cells, and in HSE06 no neutral atom was stable at any of 58 sites, as measured carriers and muons imply. A hydroxyl beside two trapped electrons, which was searched after that check, is stabler than the cell's lowest H⁺ at the edge in one of them in DD-PBE0 and HISS, and in none in r²SCAN or HSE06. With no bar set, H⁻'s filled level there (at the 50 or so sites where it stood out from the valence band) was on average 27% shallower in HSE06 than a measured state that grows with H but may be OH's, and 3 to 6% deeper in HISS and DD-PBE0. Five of hydrogen's harmonic wavenumbers in crystalline ZnO and In₂O₃ were 5.3% from measured ones in r²SCAN (root mean square, with the stretches' anharmonicity taken out), which just misses our bar of 5%. HSE06's gap of amorphous InGaZnO₄ is 21% under measured ones, and DD-PBE0's and HISS's are 8 to 9% over.", "cell": {"atoms": "Ga28 Sn28 O98", "side_Å": 12.46, "film's_density_g/cm³": 5.95}, "site": "cell 2, site 65, an O that was chosen at random, apart from its cell's others", "cell's_gap_eV": {"r²SCAN": 1.68, "HSE06": 2.74, "DD-PBE0": 3.73, "HISS": 3.74, "HSE06, relaxed": 2.8}, "calculated_static_permittivity_in_the_correction": 12.2, "charges": [{"charge": "+1", "starting_structures": "58, of which 15 went to another place or bonding", "hydrogen_is": "a hydroxyl", "hydrogen": [{"nearest_O_Å": 1.012, "next_O_Å": 1.6, "between_those_O_Å": 2.59, "nearest_O's_metals": "Ga at 1.86 Å (4 O), Sn at 2.09 Å (6 O)", "Bader_charge_e": 0.63}], "from_the_chosen_site_Å": 4.31, "film's_change": {"furthest_move": "Ga by 0.97 Å", "move_over_0.5_Å": "1 Ga", "bonds_broken": "1 Ga–O", "bonds_made": "1 Ga–O"}, "atoms_within_3.5_Å_xyz": "H 0.00 0.00 0.00; O -0.36 -0.70 -0.64; O 0.24 1.18 1.05; Ga -2.18 -0.51 -0.32; O 1.57 0.92 -1.56; Sn 1.14 -1.04 -2.05; O 0.80 -1.25 2.13; Sn 1.60 2.24 0.05; Ga -1.30 1.52 1.94; O 2.06 -1.95 -0.37; O -2.68 0.95 0.77; O -2.08 -1.89 0.91; O -1.81 1.25 -1.97; Ga -0.57 -2.40 1.81; Sn 2.75 -1.00 1.43; O 3.11 0.98 0.81; O -1.42 0.10 3.17", "H's_wavenumbers_cm⁻¹": [2816, 1385, 876], "formation_energy_eV": {"r²SCAN": -0.98, "HSE06": -0.83, "DD-PBE0": -0.43, "HISS": -0.55, "HSE06, relaxed": -0.78}, "of_which_the_images'_correction_in_r²SCAN_eV": 0.1, "a_lower_form_one_hop_away": {"hop": "the proton moves to another O", "barrier_in_r²SCAN_eV": 0.73, "formation_energy_eV": {"r²SCAN": -1.19, "HSE06": -1.03, "DD-PBE0": -0.63, "HISS": -0.73, "HSE06, relaxed": -0.97}}, "to_add_for_a_free_energy_eV": {"for its H, against 0.05 bar of H₂": {"100 °C": 0.43, "250 °C": 0.56}}}, {"charge": "0", "searched_without": "any start from the hydroxyl beside trapped electrons, which with one electron may be a form too, and the lowest", "starting_structures": "2, of which 2 gave electrons to the conduction band", "no_form": "r²SCAN found none here, and the hybrids weren't tried."}, {"charge": "−1", "searched_as": "H⁻ on metal", "starting_structures": "45, of which 9 went to another place or bonding and 14 gave electrons to the conduction band", "hydrogen_is": "H on metal", "hydrogen": [{"nearest_O_Å": 2.348, "its_metals": "Ga at 1.54 Å (4 O)", "Bader_charge_e": -0.39}], "from_the_chosen_site_Å": 2.76, "film's_change": {"furthest_move": "O by 0.59 Å", "move_over_0.5_Å": "1 O"}, "atoms_within_3.5_Å_xyz": "H 0.00 0.00 0.00; Ga 0.41 -1.22 -0.85; O 1.45 1.06 1.51; O -1.65 -1.68 -0.65; O 2.28 -1.11 -0.01; Ga 1.65 2.14 0.02; O 1.57 1.46 -1.72; O -1.49 0.54 -2.27; O -2.53 1.00 0.59; O -0.07 2.82 -0.32; Ga 2.06 -0.90 1.82; Ga -0.50 2.10 -2.04; O 0.48 -1.33 -2.71; O 0.30 -3.07 -0.54; Sn -3.01 -0.27 -1.06; Sn 0.19 1.16 3.02", "H's_wavenumbers_cm⁻¹": [1986, 945, 533], "highest_filled_Kohn–Sham_level_with_over_8%_on_H,_where_near_or_over_the_valence_edge_eV": {"r²SCAN": -0.94, "HSE06": -1.81, "DD-PBE0": -2.77, "HISS": -2.66, "HSE06, relaxed": -1.86}, "formation_energy_eV": {"r²SCAN": 1.61, "HSE06": 1.47, "DD-PBE0": 1.02, "HISS": 1.01, "HSE06, relaxed": 1.42}, "of_which_the_images'_correction_in_r²SCAN_eV": 0.14, "to_add_for_a_free_energy_eV": {"for its H, against 0.05 bar of H₂": {"100 °C": 0.33, "250 °C": 0.45}}}, {"charge": "−1", "searched_as": "a hydroxyl beside two trapped electrons", "starting_structures": "113, of which 17 went to another place or bonding, 50 gave electrons to the conduction band and 6 trapped their charge elsewhere in the film", "hydrogen_is": "a hydroxyl", "hydrogen": [{"nearest_O_Å": 0.98, "next_O_Å": 1.9, "between_those_O_Å": 2.83, "nearest_O's_metals": "Ga at 1.87 Å (5 O), Ga at 2.03 Å (5 O)", "Bader_charge_e": 0.63}], "trapped_electrons": {"of_the_highest_filled_level": "Sn with 4 O has 39% (and gains 1.00 e)"}, "from_the_chosen_site_Å": 3.21, "film's_change": {"furthest_move": "Sn by 2.51 Å", "move_over_0.5_Å": "1 Sn", "bonds_broken": "3 Sn–O", "bonds_made": "1 Ga–O and 1 Sn–O"}, "atoms_within_3.5_Å_xyz": "H 0.00 0.00 0.00; O 0.82 -0.30 -0.44; O -1.63 0.93 0.27; Ga 1.30 0.73 -1.92; Ga 1.43 -2.18 0.02; O 0.50 -2.07 1.60; O -0.14 1.20 2.40; O -0.45 1.42 -2.30; O -2.00 -1.27 1.95; Ga -2.99 -0.62 0.51; Sn -1.07 2.62 1.31; Sn -2.37 1.54 -1.50; O -2.97 -0.45 -1.39; O 2.80 0.30 1.80; O 0.46 3.35 0.06; O 1.53 -2.38 -1.92; Ga 1.67 1.28 2.71", "H's_wavenumbers_cm⁻¹": [3452, 1124, 691], "trapped_electrons'_Kohn–Sham_level_eV": {"r²SCAN": -0.47, "HSE06": -1.06, "DD-PBE0": -1.94, "HISS": -1.57, "HSE06, relaxed": -1.2}, "formation_energy_eV": {"r²SCAN": 0.1, "HSE06": -0.02, "DD-PBE0": -0.38, "HISS": -0.13, "HSE06, relaxed": -0.06}, "of_which_the_images'_correction_in_r²SCAN_eV": 0.12, "to_add_for_a_free_energy_eV": {"for its H, against 0.05 bar of H₂": {"100 °C": 0.44}}, "relaxed_at_+1,_in_r²SCAN_at_the_lower_cutoff": {"over_the_form_given_at_+1_eV": 1.29, "film's_furthest_atom_from_its_first_place_Å": 2.49}}], "level_(+1/−1)_from_the_conduction_edge_eV": {"r²SCAN": 0.54, "HSE06": 0.41, "DD-PBE0": 0.03, "HISS": 0.21, "HSE06, relaxed": 0.36}, "that_level_with_each_form_at_−1_eV": {"searched as H⁻ on metal": {"r²SCAN": 1.29, "HSE06": 1.15, "DD-PBE0": 0.73, "HISS": 0.78, "HSE06, relaxed": 1.1}, "searched as a hydroxyl beside two trapped electrons": {"r²SCAN": 0.54, "HSE06": 0.41, "DD-PBE0": 0.03, "HISS": 0.21, "HSE06, relaxed": 0.36}}, "that_level_with_the_lower_forms_one_hop_away_eV": {"r²SCAN": 0.65, "HSE06": 0.51, "DD-PBE0": 0.13, "HISS": 0.3, "HSE06, relaxed": 0.46}, "stable_charge_at_the_conduction_edge,_before_any_hop": {"r²SCAN": "+1", "HSE06": "+1", "DD-PBE0": "+1", "HISS": "+1", "HSE06, relaxed": "+1"}, "those_methods_agree_on_it": true, "notes": ["At charge +1, it settled outside the places or the bonding that were searched, and the values are for where it went.", "In the second form at −1, a start whose charge was trapped further off, and so doesn't count as this defect's, lay 0.1 eV lower in the search.", "In the second form at −1, the film doesn't go back once the defect is undone, but in r²SCAN stays 1.90 eV over where it began."], "note_on_the_runs": "A run of rough relaxations has up to four, with the time of all and the steps of the longest.", "run_times": ["rough r²SCAN relaxations of a search, in our DFT code, 64 runs (154 to 155 atoms): 46 to 1,346 s each on 4 vCPUs (AMD EPYC, Intel Xeon).", "relaxations with a learned potential, and not DFT, 2 runs (155 atoms): 5 to 15 s each on one shared H100.", "r²SCAN relaxation and single point, in our DFT code, 5 runs (154 to 155 atoms): 182 to 237 s each on 8 vCPUs (AMD EPYC, Intel Xeon).", "single points in HSE06, DD-PBE0, HISS, with the search for lower states, in our DFT code, 4 runs (154 to 155 atoms): 612 to 957 s each on 16 vCPUs (AMD EPYC, Intel Xeon).", "HSE06 relaxation and single point, in our DFT code, 4 runs (154 to 155 atoms): 487 to 1,253 s each on 16 vCPUs (Intel Xeon).", "r²SCAN force constants by finite differences, in our DFT code, 3 runs (155 atoms): 234 to 1,101 s each on 8 vCPUs (AMD EPYC, Intel Xeon).", "the molecule H₂ in each method, in our DFT code (2 atoms): 52 s on one H200.", "single points in r²SCAN, HSE06, DD-PBE0, HISS, with the search for lower states, in our DFT code (154 atoms): 2,257 s on 32 vCPUs (AMD EPYC).", "single points in HSE06, with the search for lower states, in our DFT code (154 atoms): 32 s on one H100."]}